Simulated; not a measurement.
{"formula": "CaSe", "space_group": "Fm-3m", "property": "the thermal expansion, the Grüneisen parameter, and the volume and bulk modulus when warm", "method": {"name": "quasi-harmonic phonons, starting from the crystal as relaxed in r²SCAN+rVV10", "program": "The DFT code; the learned potential PET-OMAD; the learned potential PET-MAD; the learned potential PET-OMat", "settings": {"functional": "r2SCAN", "axes": false}, "run_in": "r²SCAN+rVV10", "by_quantity": ["bulk modulus: r²SCAN+rVV10, Reuss's bound at 300 K", "Grüneisen parameter, linear thermal expansion: r²SCAN+rVV10, quasi-harmonic to first order, at 300 K", "heat capacity: r²SCAN+rVV10, quasi-harmonic to first order, at constant pressure, with the electrons' part, if any, at 300 K", "mean linear thermal expansion: r²SCAN+rVV10, quasi-harmonic to first order"], "in_general": "Phonons at a few wavevectors are calculated with the crystal pulled and pushed, after relaxing it in the chosen functional. Grüneisen's relation gives the expansion, at the volume of 0 K. Further anharmonicity and magnetic disorder are left out. For 50 simple crystals at 300 K, PBEsol and r²SCAN were typically 5–10% off measurement, and one time in ten a quarter off (Adachi, 2009; Corruccini and Gniewek, 1961; others). The DFT code gives the forces and stresses. Our own scripts take the compliance and the phonons by finite differences, and sum over the modes. Learned potentials, on structures that they relaxed, usually guide the choice of wavevectors and swelling.", "caveats": ["Learned potentials only chose its wavevectors and screened its stability.", "Here the full approximation takes each frequency as a straight line in the strain. In our test on seven cubic crystals, a fifth to a third of its rise over the first-order value came from that simplification.", "This first-order formula was chosen here over the full quasi-harmonic one because it matched measured expansions better, and this crystal may have been among those compared."]}, "caution": "Some of these results are doubtful; see the notes after them.", "values": {"mean_linear_thermal_expansion_at_300_K_by_r²SCAN+rVV10_in_10⁻⁶/K": 13.6, "mean_linear_thermal_expansion_from_300_to_1000_K_by_r²SCAN+rVV10_in_10⁻⁶/K": 14.1, "mean_Grüneisen_parameter_at_300_K_by_r²SCAN+rVV10": 1.42, "thermal_pressure_coefficient_at_300_K_by_r²SCAN+rVV10_in_MPa/K": 2.16, "Reuss_bulk_modulus_at_300_K_by_r²SCAN+rVV10_in_GPa": "51.4 (and 53.9 at 0 K without vibrations)", "heat_capacity_at_constant_pressure_at_300_K_by_r²SCAN+rVV10_in_J/(K·mol_of_atoms)": 24.2, "volume_at_300_K_with_vibrations_by_r²SCAN+rVV10_in_Å³_per_atom": "26.14 (and 25.78 without them)", "mean_linear_thermal_expansion_at_300_K_in_the_full_quasi-harmonic_approximation_by_r²SCAN+rVV10_in_10⁻⁶/K": 14.5, "share_of_the_positive_part_of_the_expansion_at_300_K_that_modes_with_a_negative_Grüneisen_parameter_cancel_by_r²SCAN+rVV10_in_%": 0}, "structure": {"cell": {"a": 5.909}, "sites": [["Ca", "4a", 0, 0, 0], ["Se", "4b", 0.5, 0.5, 0.5]], "relaxed_in": "r²SCAN+rVV10", "starting_structure": "a measured one from the Crystallography Open Database"}, "notes_on_the_results": {"notes": ["Thermal expansion, quasi-harmonic to first order, in the DFT code with r²SCAN+rVV10. The phonons are frozen waves at 5 special wavevectors, in supercells of up to 8 atoms, with the crystal pulled and pushed by up to 0.8%. The wavevectors were chosen by the learned potentials PET-OMAD and PET-MAD, which give 15.6 and 11.7 × 10⁻⁶/K for the mean coefficient, on structures that the potentials relaxed and DFT didn't. In our tests such a set typically missed a denser one's mean coefficient by 1%, and one time in ten by 4%.", "At 300 K the mean linear coefficient is 13.6 × 10⁻⁶/K. The mean coefficient is 9.1 at 100 K, 12.7 at 200 K, 13.9 at 400 K, 14.1 at 500 K, 14.2 at 700 K and 14.3 at 1000 K, and averages 14.1 from 300 to 1000 K. By 1300 K its mean length has changed by over 1.7%, beyond which this first-order theory isn't trusted. At face value, and if the crystal stays solid, it gives 14.3 at 1300 K. The modes and the stiffness are kept as at 0 K, so a real crystal's coefficient usually rises further when hot.", "At 300 K the coefficient is the mean Grüneisen parameter, 1.42, times the heat capacity, 1.52 J/(K cm³), over three times the bulk modulus, 52.9 GPa by Reuss's bound, all at the volume that zero-point motion gives at 0 K. The first two multiply to the thermal pressure coefficient, by which the pressure rises at fixed volume: 2.16 MPa/K. The full quasi-harmonic approximation, which lets the crystal soften as it swells, gives 14.5 × 10⁻⁶/K, and in insulators tends to overshoot. Here the full approximation takes each frequency as a straight line in the strain. In our test on seven cubic crystals, a fifth to a third of its rise over the first-order value came from that simplification.", "The lowest third of the modes, at 101 cm⁻¹ on average and with 77% of their kinetic energy on Se, have a Grüneisen parameter of 0.84, and add 2.8 × 10⁻⁶/K to the mean coefficient. For the middle third (155 cm⁻¹, 52% on Se) those are 1.62 and 5.2, and for the highest (207 cm⁻¹, 78% on Ca) 1.82 and 5.6. In our test, a finer set of wavevectors typically moved such a parameter by under 0.1, but by up to 0.4, and a frequency by up to 6%. Modes with a negative Grüneisen parameter cancel under 1% of what the rest adds.", "Zero-point motion changes the static crystal's volume by +0.52%, and warming to 300 K by a further +0.85%, which makes 26.14 Å³ per atom. That takes the bulk modulus from the static crystal's 53.9 GPa to 51.4. The heat capacity at 300 K is 23.7 J/(K·mol of atoms) at constant volume, and 24.2 at constant pressure.", "The calculated modes' frequencies follow, in cm⁻¹ at the volume of 0 K, with each one's Grüneisen parameter under an even pressure in brackets. At q = (1/4, 1/4, 1/4), which stands for 12.5% of the zone: 2 × 78 (1.79), 111 (1.11), 2 × 176 (2.07), 264 (1.06). At q = (1/2, 0, 0), which stands for 12.5% of the zone: 2 × 65 (−0.01), 136 (1.98), 2 × 188 (2.19), 218 (1.09). At q = (3/4, 1/4, 1/4), which stands for 37.5% of the zone: 102 (0.97), 123 (0.94), 134 (0.79), 177 (2.22), 185 (2.18), 220 (1.53). At q = (1/2, 1/2, 0), which stands for 25.0% of the zone: 96 (0.02), 122 (1.95), 150 (1.41), 157 (1.99), 193 (2.23), 230 (1.15). At W, which stands for 12.5% of the zone: 2 × 113 (0.04), 138 (1.47), 185 (1.66), 2 × 196 (2.28). Here q is in the reciprocal axes of the conventional cell.", "In DFT the crystal is stable at the wavevectors that were calculated, near the volume that zero-point motion gives it, and hasn't been tested elsewhere. It is stable throughout the zone in the learned potentials PET-OMAD, PET-MAD and PET-OMat, on structures that the potentials relaxed and DFT didn't. Left out are defects, melting and other changes of phase, and any anharmonicity beyond the modes' shift with strain."], "on_the_method": {"caveats": ["The wavevectors were chosen by the learned potentials PET-OMAD and PET-MAD, which give 15.6 and 11.7 × 10⁻⁶/K for the mean coefficient, on structures that the potentials relaxed and DFT didn't. In our tests such a set typically missed a denser one's mean coefficient by 1%, and one time in ten by 4%.", "For the middle third (155 cm⁻¹, 52% on Se) those are 1.62 and 5.2, and for the highest (207 cm⁻¹, 78% on Ca) 1.82 and 5.6. In our test, a finer set of wavevectors typically moved such a parameter by under 0.1, but by up to 0.4, and a frequency by up to 6%."]}}, "run_times": {"this_calculation": ["The learned potential PET-OMAD, relaxation, and quasi-harmonic phonons in supercells (2-atom unit cell): 19 s on 4 vCPUs (AMD EPYC).", "The learned potential PET-MAD, relaxation, and quasi-harmonic phonons in supercells (2-atom unit cell): 22 s on 4 vCPUs (AMD EPYC).", "The learned potential PET-OMat, relaxation, and quasi-harmonic phonons in supercells (2-atom unit cell): 20 s on 4 vCPUs (AMD EPYC).", "r²SCAN+rVV10 single point, 15 runs: from 4 s (2 atoms, 432 k-points) to 2.1 min (8 atoms, 128 k-points) on 4 vCPUs (Intel Xeon), summing to 17 min.", "r²SCAN+rVV10 single point, 3 runs (8 atoms): from 26 s to 60 s (both of those: 150 k-points) on 16 vCPUs (Intel Xeon), summing to 2.2 min.", "Together these used 1.8 vCPU-hours."]}}